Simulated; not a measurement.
{"formula": "Zn2OSe", "space_group": "I-42d", "property": "Pockels effect", "method": {"name": "r²SCAN perturbation theory for χ⁽²⁾, the Raman tensors, the Born charges and the vibrations at Γ, in a clamped cell at 0 K and at low optical frequency", "program": "The DFT code, with our own scripts for combining those by Veithen, Gonze and Ghosez's formula", "known_error": "In our tests on three crystals whose gaps in r²SCAN are under 1.5 eV, CdSe's r was 0.9 times the measured one, GaAs's 1.4 times, and CuCl's had the wrong sign."}, "notes": ["r is in Voigt's notation, with x, y and z along a, b and c. Symmetry gives the entries that aren't listed, and all change sign in the inverted crystal.", "Each largest value is over all polarisations of the light and directions of the field. The field's sense, which isn't given, is the one that makes r positive, and its parts' signs follow that.", "A field E changes the refractive index n by −n³rE/2.", "r²SCAN can make the gap of an oxide of Zn far too narrow and the electrons' response too large, as in our tests it made ZnO's d₃₃ three times what Zu et al. (arXiv:2304.14532) measured.", "The remaining notes are on the crystal's structure and ground state.", "The gap of an oxide of Zn, Cd, In or tetravalent Sn in r²SCAN is often half the real one."], "structure": {"cell": {"a": 5.092, "c": 10.129}, "sites": [["Zn", "8d", 0.176, 0.25, 0.125], ["O", "4a", 0, 0, 0], ["Se", "4b", 0, 0, 0.5]], "relaxed_in": "r²SCAN", "starting_structure": "a calculated one from the Alexandria database"}, "values": {"largest_r_pm_per_V": 1.36, "largest_n3r_pm_per_V": 20.3, "largest_n3r_over_the_permittivity_along_the_field_pm_per_V": 1.81, "of_the_largest_r": {"light_polarised": "at θ = 51° from z and φ = 45° from x", "field": "at θ = 62° from z and φ = 45° from x", "electrons_part_pm_per_V": 0.66, "ions_part_pm_per_V": 0.7, "clamped_permittivity_along_the_field": 11.2, "vibrations_that_give_most": [{"frequency_cm-1": 205, "part_pm_per_V": 0.6, "kinetic_energy": "56% on Se and 43% on Zn"}, {"frequency_cm-1": 204, "part_pm_per_V": 0.12, "kinetic_energy": "57% on Zn and 42% on Se"}]}, "r_pm_per_V": {"r41": -1.23, "r63": -1.04}, "electrons_parts_pm_per_V": {"r41": -0.57, "r63": -0.59}, "ions_parts_pm_per_V": {"r41": -0.66, "r63": -0.46}, "refractive_indices_for_light_polarised": {"across c": 2.445, "along c": 2.495}}, "ground_state": {"method": "r²SCAN", "program": "dft", "energy_above_hull_meV_per_atom": 102, "magnetic_order": "none"}, "notes_on_the_results": {"notes": ["The electrons' response keeps r²SCAN's own gap, which is about 1.2 eV on its k-mesh, though a mesh can miss the band edges. The cell is clamped, as above its acoustic resonances, so the part that a piezoelectric strain adds is left out.", "The product n³r is largest for about the same light and field as r.", "The ratio of n³r to the clamped permittivity along the field is largest for about the same light and field as r."]}, "run_times": {"this_property": ["r²SCAN DFPT Raman tensors and χ⁽²⁾ with their ground state (8 atoms, 5×5×5 k-mesh, 12×12×12 k-mesh for the density and further k-points of its own for the field's response): 5.5 min on 16 vCPUs (Intel Xeon).", "r²SCAN DFPT Γ-point phonons, permittivity and Born charges with their ground state (8 atoms, 200 k-points, 10×10×10 k-mesh for the density and further k-points of its own for the field's response): 52 s on 16 vCPUs (AMD EPYC).", "Together these used 1.7 vCPU-hours."]}}